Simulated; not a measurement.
{"material": "amorphous Ti₅₉Ba₂₄Ta₁₇ oxide", "family": "optical oxide films and glasses", "design": {"base": "Ti", "second": "Ta", "second_percent": 17, "third": "Ba", "third_percent": 24, "fourth": null, "fourth_percent": 0}, "nominal_atomic_percent": {"Ba": 8.44, "O": 64.85, "Ta": 5.98, "Ti": 20.74}, "method": "One cell of this glass, which learned potentials quenched from the melt and DFT then relaxed. One cell's values scatter about the glass's. Springs kept the hot anions from pairing. So fast a quench leaves more disorder than a real glass has, and the composition may really crystallise or unmix. VASP then calculated the cells in r²SCAN+rVV10 at one k-point, without spin. A cell counts as relaxed if no force is over 0.15 eV/Å. A learned potential proposes how the ions follow a strain or a field, and directions in which it slides are pinned. That can leave one cell's modulus a fifth too high. The moduli are Voigt's averages, an upper bound. Neighbours are counted within 1.32 times the cation's usual distance to its three nearest anions, and their means are over the cations. The mean bond length averages each kind of bond's median. The formation energy is from the elements' crystals and molecules, whose runs had their own cutoff and k-meshes, with no correction. The electrons' responses are plain r²SCAN's. The spectrum is of independent electrons on a finer mesh, with the empty bands raised by HSE06's shift. Tauc's line is fitted where α is 30,000 to 200,000 per cm, and no gap is given where it ends well below the cells' lowest transitions. The index is at 633 nm, from ε∞ in a finite field, with that spectrum's dispersion.", "check_against_measurements": {"summary": "Against measurements on dense films and bulk glasses of oxides and oxynitrides, this method's mean error, and its root-mean-square error in a change, were: density 1% low and 5% (45 cases); Young's modulus 18% low and 21% (29 cases); index 1% high and 3% (34 cases); dielectric constant κ 3% low and 37% (76 cases); Tauc gap 13% low and 23% (31 cases, and 1 with no value). Over amorphous materials of all sorts, they were 1% high and 2% for 50 bond lengths, and 1% high and 13% for 53 coordination numbers. No formation energy or thermal conductivity was compared.", "properties": {"density": {"bar": "met", "least_change_taken_as_resolved": "12%"}, "Young's modulus": {"bar": "missed, with an error in a change of 21% (23% among films), against a bar of 11% and 64% for predicting no change", "least_change_taken_as_resolved": "26%"}, "refractive index": {"bar": "missed, with an error in a change of 4.1% among films, against a bar of 3.5% and 19% for predicting no change", "least_change_taken_as_resolved": "7%"}, "dielectric constant κ": {"bar": "missed, with an error in a change of 37% (45% among films), against a bar of 15% and 90% for predicting no change", "least_change_taken_as_resolved": "57%"}, "Tauc gap": {"bar": "missed, with an error in a change of 23%, against a bar of 9% and 39% for predicting no change", "least_change_taken_as_resolved": "26%"}, "mean bond length": {"bar": "missed, with an error in a change of 2.7% among films, against a bar of 2% and 22% for predicting no change", "least_change_taken_as_resolved": "4%"}, "mean coordination number": {"bar": "missed, with an error in a change of 13% (15% among films), against a bar of 10% and 69% for predicting no change", "least_change_taken_as_resolved": "17%"}}}, "atoms_in_the_cell": {"Ba": 8, "O": 65, "Ta": 6, "Ti": 21}, "density_g_per_cm3": 5.059, "youngs_modulus_gpa": 86.67, "mean_coordination": 6.171, "mean_bond_length_angstrom": 2.229, "formation_energy_ev_per_atom": -3.318, "bulk_modulus_gpa": 74.316, "shear_modulus_gpa": 33.191, "failures": [], "structure_from_the_learned_potential": {"cubic_cell_side_angstrom": 11.142, "positions_angstrom": {"Ba": [[4.761, 5.302, 5.061], [10.889, 8.488, 2.18], [4.844, 3.534, 1.342], [10.784, 10.606, 5.971], [1.255, 4.907, 9.928], [0.463, 3.463, 2.682], [4.409, 1.946, 8.831], [3.322, 9.134, 6.93]], "O": [[6.522, 4.979, 3.237], [7.626, 10.051, 10.681], [6.567, 10.982, 4.348], [2.846, 8.835, 0.829], [0.18, 9.389, 10.774], [6.968, 7.294, 5.308], [5.422, 9.029, 0.611], [7.746, 0.473, 8.753], [8.746, 6.759, 7.092], [4.351, 2.529, 6.196], [4.684, 8.703, 4.381], [9.79, 5.371, 1.008], [9.183, 0.873, 3.788], [1.063, 0.96, 9.65], [7.532, 8.596, 8.49], [1.86, 3.197, 7.02], [3.58, 0.519, 11.019], [3.672, 6.428, 10.812], [8.801, 2.488, 10.525], [5.176, 10.326, 9.267], [0.768, 4.781, 4.979], [9.086, 8.143, 11.1], [2.01, 0.382, 6.871], [6.037, 9.177, 6.648], [1.789, 1.148, 1.803], [5.034, 2.295, 3.491], [5.11, 7.181, 8.222], [7.894, 6.948, 1.682], [10.883, 7.726, 5.734], [1.258, 10.178, 3.809], [2.877, 9.378, 9.504], [4.21, 7.001, 2.425], [9.169, 4.046, 6.239], [5.513, 4.486, 9.824], [0.145, 5.559, 7.375], [7.447, 0.857, 1.547], [9.226, 6.322, 3.819], [0.301, 2.738, 0.077], [6.027, 0.554, 6.976], [2.922, 3.011, 10.637], [7.115, 2.409, 5.423], [1.162, 6.921, 0.446], [3.795, 0.284, 4.972], [10.665, 3.032, 8.38], [6.762, 7.074, 10.688], [8.693, 9.729, 1.929], [1.485, 6.899, 3.237], [7.336, 3.176, 8.209], [9.711, 0.262, 10.417], [8.62, 9.119, 4.727], [7.412, 4.487, 0.73], [2.565, 4.786, 1.777], [8.241, 5.132, 9.421], [6.554, 5.472, 7.068], [6.36, 2.019, 10.574], [1.277, 7.554, 8.726], [6.513, 8.963, 2.747], [9.049, 1.172, 6.487], [3.935, 10.507, 2.472], [10.179, 6.562, 9.604], [8.987, 3.595, 3.35], [10.824, 2.434, 5.263], [2.674, 6.809, 5.811], [2.012, 1.926, 4.27], [10.157, 9.145, 8.3]], "Ta": [[2.509, 0.263, 3.338], [5.243, 6.317, 9.896], [7.337, 8.632, 0.924], [5.43, 1.394, 4.991], [8.168, 5.153, 2.534], [0.103, 3.805, 6.622]], "Ti": [[7.362, 3.602, 10.235], [8.828, 6.229, 10.931], [7.814, 0.837, 10.862], [10.723, 7.257, 8.067], [2.591, 1.769, 5.995], [4.596, 8.779, 2.425], [9.019, 2.44, 4.852], [7.547, 1.621, 7.247], [7.941, 11.011, 2.983], [9.015, 7.423, 5.216], [1.148, 6.557, 5.036], [10.636, 1.9, 9.85], [3.961, 9.944, 10.827], [6.596, 10.216, 8.277], [6.398, 9.025, 4.749], [8.124, 4.845, 7.533], [9.632, 9.596, 9.972], [1.982, 1.588, 11.107], [6.799, 7.472, 7.269], [1.609, 8.35, 10.441], [2.559, 6.516, 1.681]]}}, "structure_relaxed_by_dft": {"cubic_cell_side_angstrom": 11.155, "positions_angstrom": {"Ba": [[4.773, 5.309, 5.058], [10.812, 8.369, 2.182], [4.873, 3.521, 1.339], [10.782, 10.605, 5.904], [1.262, 4.921, 9.923], [0.469, 3.473, 2.704], [4.459, 1.953, 8.85], [3.309, 9.131, 6.954]], "O": [[6.514, 4.97, 3.219], [7.647, 10.071, 10.708], [6.577, 10.988, 4.344], [2.857, 8.847, 0.84], [0.18, 9.386, 10.829], [6.973, 7.298, 5.311], [5.419, 9.047, 0.604], [7.707, 0.492, 8.778], [8.754, 6.783, 7.106], [4.361, 2.521, 6.204], [4.684, 8.718, 4.373], [9.829, 5.409, 1.044], [9.194, 0.867, 3.804], [1.068, 0.959, 9.667], [7.51, 8.621, 8.489], [1.851, 3.188, 7.034], [3.569, 0.532, 10.995], [3.659, 6.447, 10.815], [8.818, 2.5, 10.53], [5.17, 10.348, 9.277], [0.771, 4.792, 5.011], [9.076, 8.145, 11.11], [1.983, 0.342, 6.86], [6.034, 9.192, 6.635], [1.893, 1.257, 1.815], [5.005, 2.246, 3.476], [5.095, 7.203, 8.23], [7.925, 6.963, 1.7], [10.897, 7.726, 5.741], [1.267, 10.217, 3.738], [2.878, 9.372, 9.527], [4.223, 7.006, 2.41], [9.175, 4.041, 6.255], [5.525, 4.507, 9.834], [0.11, 5.558, 7.409], [7.471, 0.869, 1.546], [9.229, 6.31, 3.843], [0.309, 2.747, 0.081], [6.042, 0.55, 6.963], [2.94, 3.039, 10.601], [7.12, 2.399, 5.423], [1.175, 6.915, 0.456], [3.803, 0.257, 4.984], [10.686, 3.034, 8.398], [6.756, 7.083, 10.72], [8.703, 9.744, 1.928], [1.492, 6.886, 3.248], [7.35, 3.194, 8.218], [9.717, 0.266, 10.413], [8.628, 9.115, 4.735], [7.466, 4.512, 0.721], [2.597, 4.777, 1.799], [8.256, 5.148, 9.432], [6.561, 5.494, 7.091], [6.379, 2.038, 10.598], [1.278, 7.558, 8.756], [6.519, 8.962, 2.743], [9.068, 1.172, 6.51], [3.968, 10.542, 2.447], [10.189, 6.582, 9.632], [8.99, 3.594, 3.357], [10.828, 2.446, 5.262], [2.675, 6.806, 5.835], [2.017, 1.929, 4.307], [10.166, 9.154, 8.321]], "Ta": [[2.546, 0.289, 3.336], [5.239, 6.337, 9.906], [7.33, 8.646, 0.919], [5.434, 1.374, 4.995], [8.177, 5.163, 2.536], [0.09, 3.805, 6.633]], "Ti": [[7.389, 3.609, 10.232], [8.836, 6.228, 10.97], [7.83, 0.839, 10.867], [10.735, 7.266, 8.097], [2.587, 1.756, 6.03], [4.586, 8.796, 2.419], [9.021, 2.44, 4.853], [7.56, 1.629, 7.253], [7.951, 11.028, 2.971], [9.023, 7.424, 5.235], [1.152, 6.567, 5.046], [10.662, 1.898, 9.866], [3.959, 9.967, 10.838], [6.582, 10.24, 8.27], [6.404, 9.029, 4.739], [8.144, 4.868, 7.551], [9.672, 9.599, 10.003], [1.996, 1.635, 11.11], [6.791, 7.49, 7.27], [1.619, 8.354, 10.477], [2.57, 6.506, 1.696]]}}, "run_times": ["melt and quench on the learned potential PET-MAD-S 1.6 (with VASP's single points, to correct its pressure), 6 runs (100 to 102 atoms): 7,767 to 17,273 s each on 4 vCPUs (AMD EPYC).", "r²SCAN+rVV10 relaxation in VASP, 6 runs (100 to 102 atoms): 621 to 5,609 s each on 16 vCPUs (AMD EPYC, Intel Xeon).", "r²SCAN response to a field in VASP, 4 runs (100 to 102 atoms): 2,264 to 4,719 s each on 16 vCPUs (AMD EPYC).", "r²SCAN+rVV10 force constants in VASP, 4 runs (100 to 102 atoms): 715 to 2,508 s each on 16 vCPUs (AMD EPYC, Intel Xeon).", "r²SCAN+rVV10 elastic constants in VASP, 6 runs (100 to 102 atoms): 1,323 to 3,444 s each on 16 vCPUs (AMD EPYC, Intel Xeon).", "HSE06 levels in VASP, 4 runs (100 to 102 atoms): 321 to 469 s each on 16 vCPUs (AMD EPYC, Intel Xeon).", "r²SCAN optical spectrum in VASP, 4 runs (100 to 102 atoms): 921 to 1,343 s each on 16 vCPUs (AMD EPYC, Intel Xeon)."]}